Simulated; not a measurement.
{"formula": "Lu2Co2Pb", "space_group": "Cmmm", "property": "Bader charges", "method": {"name": "r²SCAN, with Bader's analysis of the density", "program": "our DFT code", "known_error": "In our tests on over 100 crystals, our DFT code's and VASP's mean charges of an element differed by 0.01 e in the median, and by about 0.3 e at most, in perchlorates, where our DFT code's match a calculation with all the electrons."}, "notes": ["A Bader charge is not an oxidation state: in a salt it's usually smaller, and in an alloy it also counts how the atoms share the space.", "Our own script averages the atoms' charges, and gives any maximum of the density on a bond between two like atoms of a non-metal or metalloid to those atoms.", "Electrons between the atoms, as in an electride, count as an atom's unless the density has a maximum there.", "The values leave out spin–orbit coupling.", "The remaining notes are on the crystal's structure and ground state.", "r²SCAN puts the magnetic metals Cr, Fe and Co too low in energy beside many of their compounds, so one that has been made can seem unstable, most of all where that element is among its competing phases.", "r²SCAN can give a metal moments that are too large, or that the real one lacks, and can choose the wrong order."], "structure": {"cell": {"a": 3.79, "b": 13.811, "c": 3.855}, "sites": [["Lu", "4i", 0, 0.1396, 0], ["Co", "4j", 0, 0.2919, 0.5], ["Pb", "2c", 0.5, 0, 0.5]], "relaxed_in": "r²SCAN", "starting_structure": "a calculated one, made by putting other elements into a structure from the Materials Project or the Crystallography Open Database and relaxing it with the learned potential PET-OMat"}, "values": {"mean_charges_e": {"Lu": 1.54, "Co": -0.98, "Pb": -1.12}, "mean_basin_volumes_Å3": {"Lu": 15.8, "Co": 18.0, "Pb": 33.4}}, "ground_state": {"method": "r²SCAN", "program": "our DFT code", "energy_above_hull_meV_per_atom": 24, "magnetic_order": "antiferromagnetic"}, "run_times": {"this_property": ["Our DFT code, r²SCAN single point with Bader charges (10 atoms, 540 k-points, spin-polarised): 38 s on 16 vCPUs (Intel Xeon)."]}}